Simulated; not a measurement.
{"formula": "CoAs3", "space_group": "Im-3", "property": "the optical frequencies, with the atoms that move in each", "method": {"name": "lattice dynamics at Γ, starting from the crystal as relaxed in r²SCAN+D3", "program": "our DFT code", "run_in": "r²SCAN+D3", "as_run": ["Our DFT code calculated the vibrations at Γ by perturbation theory in r²SCAN+D3, for the relaxed crystal."], "in_general": "The harmonic frequencies at the zone centre of the primitive cell are calculated in the ground state's own method and magnetic order, for a metal or an insulator. They leave out the longitudinal shift, anharmonicity and the rest of the zone, so they can't show that a crystal is stable. Against 15 or more crystals' measurements, r²SCAN's and HSE06's highest frequency was typically 2 or 3% off, more if soft. Our DFT code gives the force constants, or VASP the forces on displaced atoms, from which our own scripts take them. The scripts impose the crystal's symmetry and the acoustic sum rule, and find the modes."}, "notes": ["Our DFT code calculated the vibrations at Γ by perturbation theory in r²SCAN+D3, for the relaxed crystal."], "structure": {"cell": {"a": 8.156}, "sites": [["Co", "8c", 0.25, 0.25, 0.25], ["As", "24g", 0, 0.1508, 0.3416]], "relaxed_in": "r²SCAN+D3", "starting_structure": "a measured one from the Crystallography Open Database"}, "values": {"lowest_optical_vibration_at_Γ_in_cm⁻¹": 125, "highest_vibration_at_Γ_without_the_longitudinal_shift_in_cm⁻¹": 329}, "notes_on_the_results": {"notes": ["Optical vibrations at Γ in cm⁻¹, each with the element that has the largest share of its kinetic energy: 125 (×3, 98% As), 132 (×3, 100% As), 168 (65% As), 171 (×3, 85% As), 176 (×3, 100% As), 190 (×2, 63% As), 200 (×2, 100% As), 212 (×3, 91% As), 223 (×3, 100% As), 224 (100% As), 250 (×3, 63% As), 258 (×3, 100% As), 265 (100% As), 276 (×2, 100% As), 298 (×3, 79% Co), 308 (65% Co), 313 (×3, 62% Co), 321 (×2, 63% Co), 329 (×3, 75% Co). In a polar crystal these are the transverse frequencies.", "Each element's frequency in cm⁻¹, if one of its atoms moved in every primitive cell, all in step, with the other atoms held, as a root mean square over sites and directions: Co 283 and As 213. The root mean square of all the frequencies at Γ, with the three acoustic ones as zero, is 232 cm⁻¹."]}, "run_times": {"this_calculation": ["Our DFT code, r²SCAN+D3 DFPT Γ-point phonons with their ground state (16 atoms, 6×6×6 k-mesh): 12 min on 16 vCPUs (AMD EPYC)."]}}